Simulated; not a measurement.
{"formula": "Cs2BaU2O7", "space_group": "I4/mmm", "property": "refractive index and optical absorption", "method": {"name": "r²SCAN+U by independent particles, moved to HSE06's gap, without excitons, local fields, phonons or spin–orbit coupling", "program": "dft", "known_error": "We have no test on magnets, and in our tests on 54 other crystals with direct gaps over 1.2 eV, it missed the refractive index measured below the gap by 3% on average."}, "notes": ["In a magnet one shift for all transitions is crude, and those within an ion's own shell, which colour many such crystals, are missing. With uranium, spin–orbit coupling could lower the edge by anything from almost nothing to about 1.2 eV, and no value from this spectrum is corrected for that. If p, d or f levels of uranium form a band edge, spin–orbit coupling mixes them, which can brighten a weak or forbidden transition, though not one that parity forbids, and can shrink the spread between polarisations. r²SCAN+U misplaces the f levels of uranium, so the transitions from or to them are unreliable.", "Spin–orbit coupling, which is left out, splits a partly filled f shell, and may change the gap and this spectrum markedly.", "The onsets share the error of HSE06's gap. We have no test on such magnets, and in our tests on four magnetic dioxides of actinides HSE06 missed the measured gap by 0.3 eV on average.", "The remaining notes are on the crystal's structure and ground state.", "The ground state's moments on uranium are the spins alone, without the orbital moments that spin–orbit coupling brings. The real moments on uranium, and their order, may be quite different, or they may vanish.", "In our tests on UO₂, CeO₂ and CeF₃, the gap in r²SCAN+U was about 1 to 3 eV too narrow (against the measured gaps in Chen and Kaltsoyannis, J. Phys. Chem. C 126, 11426, 2022; Lukens et al., Chemical Science, 2023; and Itoh et al., Journal of Luminescence, 2009).", "With spin–orbit coupling a gap in r²SCAN+U is usually too narrow, so it needn't be nearer the real one than the gap without.", "r²SCAN+U can choose the wrong magnetic order, or give one to a crystal that really has none."], "values": {"refractive_index_at_long_wavelengths": 1.94, "electronic_permittivity": 3.77, "refractive_index_at_589_nm": 1.98, "refractive_index_at_589_nm_by_polarisation": {"across c": 1.96, "along c": 2.02}, "birefringence_at_long_wavelengths": 0.058, "birefringence_at_589_nm": 0.058, "abbe_number": 34, "onset_of_direct_absorption_at_1_per_μm_eV": 5.08, "onset_above_band_gap_eV": 1.34, "onset_of_direct_absorption_at_10_per_μm_eV": 5.35, "direct_absorption_at_589_nm_per_μm": 0, "efficiency_of_an_ideal_solar_cell_0.5_μm_thick_by_direct_absorption_percent": 0.1}, "structure": {"cell": {"a": 4.405, "c": 23.786}, "sites": [["Cs", "4e", 0, 0, 0.1928], ["Ba", "2a", 0, 0, 0], ["U", "4e", 0, 0, 0.4082], ["O", "2b", 0, 0, 0.5], ["O", "4e", 0, 0, 0.3249], ["O", "8g", 0, 0.5, 0.0829]], "relaxed_in": "r²SCAN+U (U = 1 eV on uranium)", "starting_structure": "a calculated one from the Alexandria database"}, "ground_state": {"method": "r²SCAN+U", "program": "dft", "energy_above_hull_meV_per_atom": 0, "magnetic_order": "antiferromagnetic"}, "notes_on_the_results": {"notes": ["Every transition is moved up by 1.31 eV, which makes the least direct gap 3.75 eV, as in HSE06. That is also its band gap, to within 0.02 eV.", "The transition across r²SCAN+U's least direct gap is forbidden or nearly so: its Kane energy 2|p|²/m is under 0.01 eV. The first transition at that point whose mean Kane energy is 1 eV or more lies 1.59 eV higher.", "Direct absorption that is under 1 per μm, but can still matter in a thick piece, begins at the least direct gap of 3.75 eV.", "Some polarisation reaches 1 per μm at 4.14 eV, and each has done so by 4.37 eV. But they don't all reach it at once until 5.25 eV. By axis, it is first reached at 4.14 eV across c and 4.37 eV along c.", "Up to 11 eV, the mean ε₂, smoothed by 0.1 eV, has 5 peaks, of which the lowest in energy and the most prominent are 4.0 at 5.9 eV, 4.0 at 8.1 eV, 4.2 at 8.9 eV and 4.1 at 9.5 eV."]}, "run_times": {"this_property": ["HSE06 single point with band energies, 2 runs (24 atoms, 20 k-points, bands at 4 k-points, spin-polarised): 7.7 to 12 min each on 16 vCPUs (Intel Xeon).", "PBEsol+U single point, 2 runs (24 atoms, 9 k-points, spin-polarised): 18 to 20 s each on 4 vCPUs (Intel Xeon).", "PBEsol+U search for the lowest filling of the orbitals (24 atoms, 9 k-points, spin-polarised, light settings): 38 s on 4 vCPUs (Intel Xeon).", "r²SCAN+U single point with independent-particle optics, 2 runs (24 atoms, 100 k-points, spin-polarised): 53 s (1 k-point for the optics, 96 empty bands) and 51 min (148 empty bands, k·p interpolation between the k-points) on 16 vCPUs (Intel Xeon).", "Together these used 19 vCPU-hours."]}}